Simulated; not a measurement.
{"formula": "Cs2LiCmI6", "space_group": "Fm-3m", "property": "band gap", "method": {"name": "HSE06, without phonons or spin–orbit coupling, but for the values that name the coupling", "program": "dft", "known_error": "We have no test on such magnets, and in our tests on four magnetic dioxides of actinides HSE06 missed the measured gap by 0.3 eV on average."}, "notes": ["That is with the moments along c, and is only an estimate, since a magnet's band edges may be other states in the two methods.", "The remaining notes are on the crystal's structure and ground state.", "Nearly all the compounds of Cm from which the hull is built are copies of like elements' compounds, so a missing competing phase is likelier than usual.", "r²SCAN+rVV10 can choose the wrong magnetic order, or give one to a crystal that really has none."], "caution": "The crystal's structure or ground state is in some doubt; see the notes after the results.", "values": {"band_gap_eV": 3.98, "gap_type": "direct", "valence_top_at": "Γ", "conduction_bottom_at": "Γ", "least_direct_gap_eV": 3.98, "band_gap_with_spin_orbit_eV": 3.59}, "structure": {"cell": {"a": 11.948}, "sites": [["Cs", "8c", 0.25, 0.25, 0.25], ["Li", "4a", 0, 0, 0], ["Cm", "4b", 0.5, 0.5, 0.5], ["I", "24e", 0.2452, 0, 0]], "relaxed_in": "r²SCAN+rVV10", "starting_structure": "a guess, made by putting other elements into another crystal's structure, with its cell estimated from like compounds, by learned potentials and a fit to DFT's volumes"}, "ground_state": {"method": "r²SCAN+rVV10", "program": "dft", "energy_above_hull_meV_per_atom": 3, "band_gap_eV": 2.78, "band_gap_with_spin_orbit_eV": 2.38, "magnetic_order": "ferromagnetic", "kind_of_order_is_decided_in_this_method": false}, "notes_on_the_results": {"notes": ["Both edges belong to the majority spin.", "The gap with spin–orbit coupling is HSE06's, less the 0.39 eV that the coupling takes from the gap in r²SCAN+rVV10 on this structure.", "The remaining notes are on the crystal's structure and ground state.", "The magnetic order is undecided, since the lowest states are too close to rank with confidence. The spins lie 8.4 Å or more apart and hardly couple, so they would be paramagnetic at all but the lowest temperatures."]}, "run_times": {"this_property": ["HSE06 single point with band energies (10 atoms, 16 k-points, bands at 2 k-points, spin-polarised): 92 s on 16 vCPUs (Intel Xeon)."]}}